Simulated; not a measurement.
{"formula": "CuAlBr4", "space_group": "P-42c", "property": "point defect", "of": {"defect": "Be on Al's site"}, "method": {"name": "HSE06 supercell at one k-point, with the atoms held where r²SCAN+rVV10 left them after a search in PBEsol, and corrected for its size", "program": "VASP 6.6.1, with our DFT code for the band gap and the permittivities, and pydefect 0.10.1 for the correction", "known_error": "Only two deep acceptors' levels were checked, which were 0.06 and 0.13 eV deeper than measured; it binds localised holes less deeply than our study in r²SCAN, by up to 2 eV in the widest gaps."}, "notes": ["Charges from +1 to −1 were calculated, in a supercell of 48 atoms whose images lie 11.2 Å apart. There, at one mean-value k-point, away from Γ, VASP relaxed nine defect structures with PBEsol, and then, with r²SCAN+rVV10, the best at each charge that the defect held. A relaxation stops, often at its first step in the second functional, once it is predicted to gain under 4 meV more in the first or 8 meV in the second, and that gain is counted. One that runs out of steps may have up to 50 meV left. The size correction (after Kumagai and Oba) uses a static permittivity of 4.6 to 5.6 by axis.", "Only the nearest neighbours are listed, so longer bonds may be left out.", "The remaining notes are on the crystal's structure and ground state.", "r²SCAN+rVV10 puts Cu's and Ag's filled d levels too high, so such a compound's gap is typically 1 to 2 eV too narrow, and can close."], "caution": "Some of these results are doubtful; see the notes after them.", "values": {"host_band_gap_eV": 3.99, "stable_charges": [0, -1], "further_charges_may_be_stable": true, "transition_levels": [{"charges": "0/-1", "above_valence_band_eV": 0.63, "below_conduction_band_eV": 3.35}]}, "structure": {"cell": {"a": 5.617, "c": 10.573}, "sites": [["Cu", "2e", 0, 0, 0], ["Al", "2b", 0.5, 0, 0.25], ["Br", "8n", 0.2479, 0.265, 0.6267]], "relaxed_in": "r²SCAN+rVV10", "starting_structure": "a measured one from the Crystallography Open Database"}, "ground_state": {"method": "r²SCAN+rVV10", "program": "our DFT code", "energy_above_hull_meV_per_atom": 0, "magnetic_order": "none"}, "notes_on_the_results": {"notes": ["VASP then ran HSE06 on three of the defect's structures and on the perfect cell, with the atoms held. Those are the states that were stable in r²SCAN or might become so, and the hybrid hasn't tested any other charge. The valence-band top is the perfect cell's highest level, moved by r²SCAN's step from its k-point to the true top, and the gap of 4.0 eV is HSE06's by our DFT code.", "As the Fermi level rises through the gap, the defect's charge goes from 0 to −1. (0/−1) lies 0.63 eV above the valence-band top and 3.35 eV below the conduction-band bottom. No positive state was found to be stable in the gap (but no starting structure put a second hole into the first one's distortion).", "Counting from the valence-band top, the study from r²SCAN+rVV10's energies, in the same gap, has (0/−1) at 1.02 eV. That study's energy at a charge of 0 isn't plain r²SCAN's, whose self-interaction tends to spread a carrier. The trapped hole's energy is taken from its orbital, as calculated in the same structure without that carrier. Not all of that study's levels are settled.", "At a charge of −1, it has 4 Br at 2.18 Å, where Al had 4 Br at 2.32 Å. At a charge of 0, with one unpaired electron and 58% of the atoms' spin on two Cu, it has 4 Br at 2.16 to 2.25 Å, where Al had 4 Br at 2.32 Å.", "With self-interaction taken out, the study in r²SCAN traps a hole 1.02 eV from the valence-band top, at a charge of 0. Methods can differ by half an eV or more on such a carrier, even on one structure.", "HSE06 often makes so wide a gap too narrow, by a few tenths of an eV or, in the widest, by over 2 eV, so levels may lie further from one edge or both than is given, and one just inside the true gap may be missed."]}, "run_times": {"this_property": ["Our DFT code, r²SCAN single point, 2 runs (12 atoms): 8 s (36 k-points) and 15 s (128 k-points) on 4 vCPUs (AMD EPYC).", "Our DFT code, r²SCAN single point with band energies, 3 runs (12 atoms): from 6 s (36 k-points, bands at 6 k-points) to 17 s (36 k-points, bands at 43 k-points) on 4 vCPUs (AMD EPYC), summing to 37 s.", "Our DFT code, HSE06 single point with band energies (12 atoms, 32 k-points, bands at 1 k-point): 52 s on 16 vCPUs (AMD EPYC).", "Our DFT code, r²SCAN DFPT Γ-point phonons, permittivity and Born charges with their ground state (12 atoms, 75 k-points, further k-points of its own for the field's response): 38 s on 16 vCPUs (AMD EPYC).", "pydefect, finite-size charge corrections, 14 runs: 1 to 3 s each on 4 vCPUs (AMD EPYC), summing to 29 s.", "Its runs, timed or not, include those on the perfect crystal, and the semilocal search for the defect's structures."]}}